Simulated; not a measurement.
{"formula": "Ti5BSb3", "space_group": "P6_3/mcm", "property": "electric field gradients and quadrupole couplings", "method": {"name": "r²SCAN", "program": "dft", "known_error": "In our tests on 74 crystals, 83 quadrupole couplings of various elements lay typically 10% from the measured ones, and within 25% four times in five, though small ones can be far off."}, "notes": ["The gradients are for atoms at rest. Vzz is the tensor's principal value of largest size. A coupling is the size of eQVzz/h, for the isotope's tabulated quadrupole moment Q (Stone, IAEA, INDC(NDS)-0833, 2021). A site's number counts its element's sites in the structure's order.", "Spin–orbit coupling is left out, which can move the gradients at and beside Sb. In our tests it moved some heavy elements' by next to nothing, and Bi's in Bi₂Se₃ by over half."], "caution": "Some of these results are doubtful; see the notes after them.", "structure": {"cell": {"a": 8.037, "c": 5.403}, "sites": [["Ti", "4d", "1/3", "2/3", 0], ["Ti", "6g", 0.2293, 0, 0.25], ["B", "2b", 0, 0, 0], ["Sb", "6g", 0.6027, 0, 0.25]], "relaxed_in": "r²SCAN", "starting_structure": "a calculated one from the Alexandria database"}, "values": {"sites": {"Ti1": {"Vzz_1e21_V_per_m2": -3.53, "asymmetry": 0.0, "isotope": "49Ti", "quadrupole_coupling_size_MHz": 21.1, "highest_NQR_line_MHz": 4.51}, "Ti2": {"Vzz_1e21_V_per_m2": 1.76, "asymmetry": 0.76, "isotope": "49Ti", "quadrupole_coupling_size_MHz": 10.5, "highest_NQR_line_MHz": 2.11}, "B": {"Vzz_1e21_V_per_m2": 0.54, "asymmetry": 0.0, "isotope": "11B", "quadrupole_coupling_size_MHz": 0.532, "highest_NQR_line_MHz": 0.266}, "Sb": {"Vzz_1e21_V_per_m2": -16.0, "asymmetry": 0.59, "Vzz_axis": "at right angles to c", "isotope": "121Sb", "quadrupole_coupling_size_MHz": 210, "highest_NQR_line_MHz": 59.4}}}, "ground_state": {"method": "r²SCAN", "program": "dft", "energy_above_hull_meV_per_atom": 2, "magnetic_order": "none"}, "notes_on_the_results": {"notes": ["By Löwdin's projections, Sb's p orbital along the axis of Vzz holds 1.34 electrons, and the two across it 1.20 each on average. These counts move charge from anions to cations, so they compare only between sites with like neighbours, and to about 0.03 electron. In our tests an imbalance of under 0.2 electron followed the gradient poorly.", "At Ti1, Ti2 and B, a coarser mesh of k-points may change the gradient by up to a quarter, or by 0.04 × 10²¹ V/m² where it is small."]}, "run_times": {"this_property": ["r²SCAN single point with electric field gradients (18 atoms, 768 k-points): 11 s on 16 vCPUs (AMD EPYC).", "r²SCAN single point with electric field gradients (18 atoms, 324 k-points): 22 s on 4 vCPUs (AMD EPYC).", "r²SCAN single point (18 atoms, 324 k-points): 36 s on 4 vCPUs (AMD EPYC).", "Together these used 6.8 vCPU-minutes."]}}